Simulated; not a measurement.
{"formula": "Y4IrZn3", "space_group": "P4/mmm", "property": "relaxed structure and formation energy", "method": {"name": "r²SCAN", "program": "dft", "known_error": "On alloys and other crystals with few anions or none in our tests, it missed measured formation enthalpies by 0.05 eV per atom and volumes by 1.5% on average. Its competing phases and elements may have used any of our builds. Put on one zero, their energies agreed within 0.13 meV per atom in nine of ten, but about one magnetic run in fifty ended in another state."}, "notes": ["A learned potential took the relaxation's first steps, and DFT finished it. No distortion of lower symmetry was looked for, except any that an order of spins or orbitals brings, so the crystal may be unstable against one.", "The values with spin–orbit coupling rest on a further run, with no atom moved. All the others leave it out.", "The hull is built from a list of measured and predicted phases of these elements, in the same method. Most of those were relaxed by a learned potential and then loosely by DFT, which in a few left the potential's cell as it was.", "In our tests the cohesive energies of 22 transition metals missed by 0.4 eV per atom on average, and a compound carries its elements' errors in proportion.", "The states at the Fermi level are averaged over about 0.1 eV.", "A label such as Y1 counts that element's sites, in the structure's order.", "The formation energy is relative to hcp Y (ferromagnetic in r²SCAN, unlike the real metal; the moments lower that metal by about 40 meV per Y atom), fcc Ir and hcp Zn.", "Our list of phases has no other structure of this formula, so none was compared."], "structure": {"cell": {"a": 3.518, "c": 14.147}, "sites": [["Y", "2g", 0, 0, 0.1157], ["Y", "2g", 0, 0, 0.3724], ["Ir", "1c", 0.5, 0.5, 0], ["Zn", "1d", 0.5, 0.5, 0.5], ["Zn", "2h", 0.5, 0.5, 0.2479]], "relaxed_in": "r²SCAN", "before_relaxation": {"source": "a calculated one from the Alexandria database", "space_group": "P4/mmm", "cell": {"a": 3.556, "c": 14.11}, "sites": [["Y", "2g", 0, 0, 0.1145], ["Y", "2g", 0, 0, 0.3724], ["Ir", "1c", 0.5, 0.5, 0], ["Zn", "1d", 0.5, 0.5, 0.5], ["Zn", "2h", 0.5, 0.5, 0.2481]]}}, "values": {"formation_energy_eV_per_atom": -0.523, "energy_above_hull_meV_per_atom": 33, "cohesive_energy_eV_per_atom": 4.03, "band_gap_eV": 0.0, "states_at_fermi_level_per_eV_per_atom": 0.67, "unenhanced_sommerfeld_coefficient_mJ_per_K2_per_mol_of_atoms": 1.58, "density_g_per_cm3": 7.06, "volume_Å3_per_atom": 21.89, "magnetic_order": "none", "formation_energy_with_spin_orbit_eV_per_atom": -0.516, "band_gap_with_spin_orbit_eV": 0.0, "states_at_fermi_level_with_spin_orbit_per_eV_per_atom": 0.68, "dimensions_of_bonding": 3, "is_polar": false, "nearest_neighbours_Å": {"Y–Ir": 2.98, "Y–Zn": 3.05}, "neighbours": {"Y1": "4 Ir at 2.98 Å, 4 Zn at 3.11 Å and 6 Y (1 at 3.27, 4 at 3.52 and 1 at 3.63 Å)", "Y2": "8 Zn (4 at 3.05 and 4 at 3.07 Å) and 6 Y (4 at 3.52, 1 at 3.61 and 1 at 3.63 Å)", "Ir": "8 Y at 2.98 Å, 2 Zn at 3.51 Å and 4 Ir at 3.52 Å", "Zn1": "8 Y at 3.07 Å", "Zn2": "8 Y (4 at 3.05 and 4 at 3.11 Å), 1 Ir at 3.51 Å and 5 Zn (4 at 3.52 and 1 at 3.57 Å)"}, "lowest_mixture_of_other_formulas": [{"formula": "YZn2", "space_group": "Imma", "share_of_atoms": 0.429, "formation_energy_eV_per_atom": -0.453, "structure_is_by_analogy": true}, {"formula": "Y7Ir3", "space_group": "Pnma", "share_of_atoms": 0.357, "formation_energy_eV_per_atom": -0.713, "structure_is_by_analogy": true}, {"formula": "Y6IrZn5", "space_group": "Cmmm", "share_of_atoms": 0.214, "formation_energy_eV_per_atom": -0.5, "structure_is_from": "Alexandria"}], "energy_above_that_mixture_meV_per_atom": 33}, "notes_on_the_results": {"notes": ["No lower state came from starting with parallel or opposed spins."]}, "run_times": {"relaxation_and_ground_state": ["The learned potential PET-MAD, first guess at the structure, which DFT may not use (8 atoms): 12 s on 4 vCPUs (AMD EPYC).", "r²SCAN single point, 12 runs: from 10 s (8 atoms, 200 k-points, light settings) to 48 s (16 atoms, 100 k-points, spin-polarised, light settings) on 4 vCPUs (AMD EPYC), summing to 4.5 min.", "r²SCAN single point (16 atoms, 128 k-points, spin-polarised, light settings): 14 s on 16 vCPUs (AMD EPYC).", "r²SCAN relaxation (8 atoms, 256 k-points, 5 steps): 24 s on 4 vCPUs (AMD EPYC).", "r²SCAN single point with band energies (8 atoms, 256 k-points, bands at 141 k-points): 7 s on 16 vCPUs (AMD EPYC).", "r²SCAN single point with density of states (8 atoms, 98 k-points, 784-point k-mesh for the density of states): 23 s on 4 vCPUs (AMD EPYC).", "r²SCAN+SOC single point with density of states (8 atoms, 98 k-points, 784-point k-mesh for the density of states): 10 s on 16 vCPUs (AMD EPYC).", "Together these used 30 vCPU-minutes."]}}